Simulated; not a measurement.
{"formula": "C7H8MnO7", "space_group": "P3_221", "property": "piezoelectric response", "method": {"name": "r²SCAN+rVV10, from the Berry phases and stresses of strained cells, the Born charges and the vibrations at Γ, at 0 K, with those charges from Berry phases, and with the electronic permittivity in HSE06, in its magnetic order", "program": "dft", "known_error": "In our tests of r²SCAN on three crystals like wurtzite, d₃₃ was 2 to 20% from the measured one, and a soft crystal's coefficients, or those whose electrons' and atoms' parts largely cancel, can be much further off; none of those tests was on a magnet."}, "notes": ["Perturbation theory here doesn't take r²SCAN with spin, so the electronic permittivity, on which k² and g rest in part, is HSE06's. In our tests HSE06's electronic permittivity was 5% below the measured one in MnO, and 7 to 25% below PBEsol+U's in four oxides. The H nuclei's zero-point motion is left out, and can change the response greatly where a hydrogen bond is short or a group of atoms turns easily.", "The coefficients are the independent ones of one domain, in Voigt's notation, with x along a and y in the plane of a and b. e is for a held strain, and d for a free crystal. Both change sign in the inverted crystal.", "The remaining notes are on the crystal's structure and ground state.", "Without a U, the gap in r²SCAN+rVV10 of a compound with moments on an open d shell can be several times too narrow.", "r²SCAN+rVV10 can choose the wrong magnetic order, or give one to a crystal that really has none."], "caution": "Some of these results are doubtful; see the notes after them.", "structure": {"cell": {"a": 9.017, "c": 10.733}, "sites": [["Mn", "3a", 0.0305, 0, "2/3"], ["H", "6c", 0.0734, 0.4736, 0.6394], ["H", "6c", 0.128, 0.7492, 0.5506], ["H", "6c", 0.1835, 0.7967, 0.3609], ["H", "6c", 0.3024, 0.736, 0.4178], ["C", "3b", 0.2587, 0, "1/6"], ["C", "3b", 0.4221, 0, "1/6"], ["C", "3b", 0.7297, 0, "1/6"], ["C", "6c", 0.0411, 0.5185, 0.7233], ["C", "6c", 0.0448, 0.6741, 0.725], ["O", "3b", 0.8765, 0, "1/6"], ["O", "6c", 0.0551, 0.2196, 0.9295], ["O", "6c", 0.088, 0.7837, 0.6274], ["O", "6c", 0.1869, 0.7158, 0.421]], "relaxed_in": "r²SCAN+rVV10", "starting_structure": "a measured one from the Crystallography Open Database"}, "values": {"largest_longitudinal_e_C_per_m2": null, "largest_longitudinal_d_pC_per_N": null, "largest_shear_d_pC_per_N": null, "size_of_hydrostatic_d_pC_per_N": null, "largest_longitudinal_g_mV_m_per_N": null, "largest_thickness_coupling_k2_percent": null, "largest_shear_thickness_coupling_k2_percent": null, "largest_clamped_film_e31f_C_per_m2": null, "largest_harvesting_figure_GPa": null, "e_C_per_m2": null, "d_pC_per_N": null}, "ground_state": {"method": "r²SCAN+rVV10", "program": "dft", "energy_above_hull_meV_per_atom": 163, "magnetic_order": "antiferromagnetic"}, "notes_on_the_results": {"notes": ["The numbers that follow are only as calculated, and are too unsure to count as results. A small error in the forces would change the coefficients e by more than a quarter, mostly through the vibration at 79 cm⁻¹. That vibration's kinetic energy is 75% O and 20% C.", "Piezoelectric stress coefficients, with x along a and y in the plane of a and b: e₁₁ = 0.10 and e₁₄ = 0.04 C/m². Strain coefficients, for a free crystal, as calculated but too unsure to count: d₁₁ = 3.5 and d₁₄ = 5.7 pC/N.", "Elastic constants, with the atoms free and no field: C₁₁ = 59.1, C₁₂ = 31.1, C₁₃ = 18.0, C₃₃ = 41.1, C₄₄ = 6.1 and C₁₄ = 0.2 GPa.", "The longitudinal e is largest in size along a, at +0.10 C/m². Of that, −0.03 comes from the electrons with the atoms held, and +0.13 from the atoms' shifts, to which the vibration at 79 cm⁻¹ (75% O and 20% C, by kinetic energy) gives +0.08.", "A plate's most nearly longitudinal thickness vibration has a coupling k² of up to 0.4%, with the plate's normal along a. Along it, the static permittivity with the cell held is 4.6, and the stiffness against stretching is 59 GPa. A shear thickness vibration's k² is too unsure to count as a result, since a small error in the forces would change it by more than a quarter.", "In a film that its substrate holds in the plane, the transverse coefficient e₃₁,f, which is the charge on its faces for a stretch in the plane, is up to 0.16 C/m² in size, with the film's normal along a. With that normal, e₃₁,f is −0.16 C/m² for a stretch along (x, y, z) = (0.00, 0.96, −0.26), against −0.02 for one across that. Of the −0.16, +0.03 comes from the electrons with the atoms held, and −0.19 from the atoms' shifts, to which the vibration at 79 cm⁻¹ (75% O and 20% C, by kinetic energy) gives −0.14. The harvesting figure e₃₁,f²/ε is up to 0.64 GPa, with the normal along a, where the film's relative permittivity is 4.6.", "The strain coefficients d are too unsure to count one by one, since together they would change by more than a quarter with C₁₁, C₂₂, … C₆₆ each 1 GPa stiffer and the vibrations stiffer by their likely error. Most of that change comes from the vibrations, the lowest of which is at 40 cm⁻¹. So stiffened, the largest longitudinal d would be 2.3 pC/N, a plate's largest voltage coefficient g would be 59.1 mV m/N and the largest shear coefficient would be 4.6 pC/N. The crystal isn't polar, so an equal pressure on all sides gives no polarisation.", "Those oversensitive figures came out as follows: the shear k² 1.8%, the largest longitudinal d 3.5 pC/N, a plate's largest g 84.6 mV m/N and the largest shear coefficient 8.0 pC/N.", "The lowest vibration at Γ, at 40 cm⁻¹, is too near zero to tell whether the crystal would distort.", "A comparison in PBEsol, with a U of 3.9 eV on Mn, without dispersion forces, on the crystal relaxed again, gave no result. A small error in the forces would change the coefficients e by more than a quarter, mostly through the vibration at 82 cm⁻¹. That vibration's kinetic energy is 76% O and 19% C. That relaxation, and any run in PBEsol with phonons or Berry phases, count in this record's times, but not in its values."]}, "run_times": {"this_property": ["r²SCAN+rVV10 finite-difference Γ-point phonons with their ground state (138 atoms, 9 k-points, spin-polarised): 2.7 h on 16 vCPUs (Intel Xeon).", "r²SCAN+rVV10 single point with Berry-phase polarisation, 75 runs (138 atoms, spin-polarised): from 77 s to 13 min (both of those: 32 k-points) on 16 vCPUs (Intel Xeon), summing to 5.4 h.", "HSE06 single point (138 atoms, 4 k-points, spin-polarised): 3.8 min on 16 vCPUs (Intel Xeon).", "HSE06 DFPT permittivity and Born charges with their ground state (138 atoms, 4 k-points, further k-points of its own for the field's response, spin-polarised): 19 min on 32 vCPUs (Intel Xeon).", "PBEsol+U single point (138 atoms, 9 k-points, spin-polarised): 37 s on 16 vCPUs (Intel Xeon).", "PBEsol+U relaxation, 2 runs (138 atoms, spin-polarised): 68 s (36 k-points, 2 steps) and 1.7 min (9 k-points, 13 steps) on 16 vCPUs (Intel Xeon).", "PBEsol+U single point with band energies, 2 runs (138 atoms, 36 k-points, spin-polarised): 3.2 min (bands at 20 k-points) and 3.8 min (bands at 24 k-points) on 16 vCPUs (Intel Xeon).", "PBEsol+U DFPT Γ-point phonons, permittivity and Born charges with their ground state (138 atoms, 9 k-points, further k-points of its own for the field's response, spin-polarised): 22 min on 16 vCPUs (Intel Xeon).", "PBEsol+U single point with Berry-phase polarisation, 5 runs (138 atoms, 18 k-points, spin-polarised): 38 to 92 s each on 16 vCPUs (Intel Xeon), summing to 4.7 min.", "Together these used 150 vCPU-hours."]}}